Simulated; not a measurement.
{"title": "Electromigration barriers: the Sc adatom on ScAl(100)", "crystal": {"formula": "ScAl", "structure": "CsCl type", "space group": "Pm-3m (221)", "r²SCAN conventional cell's edges in Å, and its angles": [3.37, 3.37, 3.37, 90.0, 90.0, 90.0]}, "face": "An ideal cut, bare and relaxed, with no search for a reconstruction or segregation. It has Al outermost. Of this plane's 2 ideal cuts it's the lowest in r²SCAN, at the exact composition. Those cuts are all between whole layers. A face with only part of its top layer wasn't among them, and can be lower.", "method": "Plane-wave PAW DFT, in a periodic slab of 63 atoms, 10.1 Å thick, with its lowest layers held, about 15 Å of vacuum and a dipole correction, at the perfect crystal's lattice at 0 K, with no spin–orbit coupling or zero-point energy. The learned potential PET-MAD proposed the starting structures, and gives none of the values. Structures and vibrations are r²SCAN's, without spin, with 0.25 eV of Gaussian smearing and k-points about 0.22 Å⁻¹ apart. Energies are single points on an interpolated mesh that is twice as fine, extrapolated from 0.15 eV of smearing to none, each with a search for lower electronic and magnetic states at 0.31 Å⁻¹. PBEsol and RPBE take those structures, scaled to their own volumes of the crystal. The smooth cutoff's middle is 360 eV in r²SCAN and 360 eV in the others. The vibrations of form 2 were run separately, in 1 minute on an H100, and aren't among its listed runs.", "lab_check": "This method missed its lab check. The main method differed from 11 measured barriers of a metal's own adatom, on faces of Al, Cu, Ir, Rh and W, by 22% on average (9 too high), and gave no value for 1 more. Our limit for passing is 20%. Vacancies, formation energies and compounds' faces are unchecked.", "our_tests": "In r²SCAN, on pure metals, larger slabs moved 47 defects' easiest barriers on average by 5% of their mean size (0.29 eV at most, and 8 by over 10%), their formation energies by 10% (0.22 eV, and 22), and 39 activation energies by 4% (0.28 eV, and 7). Denser k-points moved barriers and activation energies by under 1% on average, and δD's prefactor by up to twofold. Compounds' faces weren't tested so. A search can miss a lower form or route. ", "about": "As this defect travels it carries 1 Sc atom with it. A migration barrier is the highest saddle of the lowest route found on which the defect advances without end, over the lowest form that has the same atoms, which needn't lie on that route. How much it carries depends on its number too, so the activation energy adds its formation energy, with atoms taken from or given to the bulk. That is an effective energy at 300 °C, with the chemical potentials that the bulk's single defects set at the exact composition. δD is its number per area in equilibrium, with its vibrations' entropy, times its diffusion coefficient and an atom's volume, on a terrace with no steps or thermal expansion. Neither δD nor the activation energy is given where it forms for under 0.15 eV in this slab, since a face with so cheap a defect wouldn't stay as it was cut. Rates are from classical harmonic transition-state theory, with the forms in equilibrium with each other, and are poor for barriers under about 0.15 eV. All methods use r²SCAN's vibrations of all the free atoms, in which any mode under 0.9 THz counts as that, but for a saddle's unstable one. Diffusion is that of a walk on the listed hops. A hop with no prefactor of its own takes that of r²SCAN's limiting one, and a form with no vibrations of its own takes the entropy of r²SCAN's lowest. The walk's count of parallel paths can be threefold off. The temperatures stand for a working chip, an accelerated test and the hottest step in making its wiring, at zero pressure. The current's force isn't calculated here. Lengths are in Å, volumes in Å³, charges in e and moments in μB. Bader charges are rough, and are left out where the program found their basins unstable. In r²SCAN the Sc adatom on (100) rests at 0 K as Sc on Al's site and Al adatom, which is 0.01 eV lower, and its barrier counts from there.", "search": {"about": "The potential tried the extra atom's hops, alone and in exchange with a neighbour. The defect could have at most two further misplaced atoms or empty sites, within about 5 Å, and no deeper than 1.6 Å. It sought no saddle over 7 eV. r²SCAN screened the likely hops by single points, and refined the lowest routes by climbing-image elastic bands.", "on the potential": {"forms": 4, "elastic bands": 119}, "in r²SCAN": {"single points": 17, "relaxations": 3, "elastic bands": 2}}, "supercell": [[10.111, 0.0, 0.0], [0.0, 10.111, 0.0], [0.0, 0.0, 25.0]], "top layers of the clean face, in r²SCAN": {"Sc": {"mean Bader charge": 1.28}}, "forms, with energies over each method's lowest": [{"form": 1, "energy, eV": {"r²SCAN": 0.0, "PBEsol": 0.0, "RPBE": 0.0}, "in r²SCAN": {"parts": [{"part": "Sc on Al's site", "site's depth under the top": 0.0, "neighbours": {"Al": "1 at 2.90, 2 at 3.24, 2 at 3.45, 1 at 3.81", "Sc": "2 at 3.14, 2 at 3.19"}}, {"part": "Al adatom", "height over the top": 1.36, "straight beneath": "no atom", "neighbours": {"Al": "1 at 2.57, 2 at 2.76", "Sc": "1 at 2.90, 1 at 3.00"}}], "the parts' distances from each other, from an antisite's lattice site": [3.18], "structure": {"elements, in order": "Al18Sc9Al18Sc19", "positions": [[0.0, 0.0, 6.5], [0.0, 0.0, 9.8703], [0.0, 3.3704, 6.5], [0.0, 3.3704, 9.8703], [0.0, 6.7407, 6.5], [0.0, 6.7407, 9.8703], [3.3704, 0.0, 6.5], [3.3704, 0.0, 9.8703], [3.3704, 3.3704, 6.5], [3.3704, 3.3704, 9.8703], [3.3704, 6.7407, 6.5], [3.3704, 6.7407, 9.8703], [6.7407, 0.0, 6.5], [6.7407, 0.0, 9.8703], [6.7407, 3.3704, 6.5], [6.7407, 3.3704, 9.8703], [6.7407, 6.7407, 6.5], [6.7407, 6.7407, 9.8703], [1.6852, 1.6852, 8.1852], [1.6852, 5.0555, 8.1852], [1.6852, 8.4259, 8.1852], [5.0555, 1.6852, 8.1852], [5.0555, 5.0555, 8.1852], [5.0555, 8.4259, 8.1852], [8.4259, 1.6852, 8.1852], [8.4259, 5.0555, 8.1852], [8.4259, 8.4259, 8.1852], [-0.0041, 0.004, 13.3106], [-0.0146, 3.3784, 13.3245], [0.0433, 3.3496, 16.6], [-0.0179, 6.7469, 13.2812], [-0.0891, 6.8449, 16.6683], [3.3644, 0.0181, 13.2812], [3.2656, 0.0892, 16.6693], [3.352, 3.368, 13.3119], [3.3647, 3.4106, 16.539], [3.3881, 6.7232, 13.2787], [3.6531, 6.4577, 16.7744], [6.7323, 0.0145, 13.3245], [6.7617, -0.0438, 16.6009], [6.7922, 3.3184, 13.3535], [6.7474, 3.364, 16.5191], [6.7426, 6.7595, 13.3119], [6.7007, 6.7461, 16.5391], [2.0297, -2.0304, 17.9232], [1.6759, 1.6882, 11.5886], [1.6569, 1.7147, 15.0054], [1.6803, 5.0475, 11.5915], [1.6886, 5.1226, 15.0407], [1.6827, 8.4284, 11.591], [1.6686, 8.4427, 14.9648], [5.0616, 1.6977, 11.5958], [5.031, 1.6437, 15.0387], [5.0738, 5.0372, 11.5956], [5.0987, 5.0124, 14.9522], [5.0635, 8.4308, 11.5912], [4.9881, 8.4227, 15.0414], [8.4332, 1.6778, 11.5976], [8.4735, 1.6371, 15.0954], [8.4132, 5.0495, 11.5961], [8.467, 5.08, 15.038], [8.4227, 8.4352, 11.5886], [8.3961, 8.4541, 15.0053], [0.0594, -0.0591, 17.1225]]}}}, {"form": 2, "energy, eV": {"r²SCAN": 0.01, "PBEsol": 0.02, "RPBE": 0.05}, "in r²SCAN": {"parts": [{"part": "Sc adatom", "height over the top": 1.39, "straight beneath": "Sc, 2.9 down", "neighbours": {"Sc": "1 at 2.87", "Al": "4 at 2.89"}, "moment": 0.66}], "its vibrations' entropy over form 1's, in k": -0.6, "its share of these defects at 300 °C": 0.1}}], "hops, with energies likewise": [{"hop": 1, "from form": 1, "to form": 1, "moves": ["Al goes 2.62 Å, from off the sites to Al's site", "Al goes 2.62 Å, from Al's site to off the sites"], "saddle, eV": {"r²SCAN": 0.78, "PBEsol": 0.76, "RPBE": 0.67}, "r²SCAN Vineyard prefactor from form 1, THz": 16.0}, {"hop": 2, "from form": 1, "to form": 2, "moves": ["Al goes 2.91 Å, from off the sites to Al's site", "Sc goes 2.6 Å, from Al's site to off the sites"], "saddle, eV": {"r²SCAN": 0.78, "PBEsol": 0.74, "RPBE": 0.74}, "r²SCAN Vineyard prefactor from form 1, THz": 8.2}], "directions": {"in any direction": {"the hops in one period of r²SCAN's route, each in some orientation and sense": [2, 2, 1], "limiting hop": {"r²SCAN": 2, "PBEsol": 1, "RPBE": 2}, "migration barrier, eV": {"r²SCAN": 0.78, "PBEsol": 0.76, "RPBE": 0.74, "spread": "0.05 eV, or 6% of their mean size"}, "each method's limiting saddle over the plain Sc adatom on (100), eV": {"r²SCAN": 0.77, "PBEsol": 0.74, "RPBE": 0.68}, "activation energy, with its formation, eV": {"r²SCAN": 1.49, "PBEsol": 1.61, "RPBE": 1.28, "spread": "0.32 eV, or 22% of their mean size"}, "rates": {"r²SCAN unstable mode, i THz": 2.9, "r²SCAN Vineyard prefactor from form 1, in the fixed cell, THz": 8.2, "prefactor in a method with another limiting hop or lowest form, from r²SCAN's vibrations of those, as used, THz": {"PBEsol": 16.0}, "log10 of the passages over one such saddle each way, per second, over the number of defects in the lowest form": {"100 °C": {"r²SCAN": 2.4, "PBEsol": 2.9, "RPBE": 3.0, "spread": 0.6}, "300 °C": {"r²SCAN": 6.0, "PBEsol": 6.5, "RPBE": 6.4, "spread": 0.5}, "400 °C": {"r²SCAN": 7.1, "PBEsol": 7.5, "RPBE": 7.4, "spread": 0.4}}}, "log10 of the defect's own diffusion coefficient at 300 °C, in cm²/s": {"r²SCAN": -9.6, "PBEsol": -9.3, "RPBE": -9.1}, "log10 of δD, in cm³/s": {"100 °C": {"r²SCAN": -29.4, "PBEsol": -30.4, "RPBE": -26.6, "spread": 3.8}, "300 °C": {"r²SCAN": -22.5, "PBEsol": -22.9, "RPBE": -20.7, "spread": 2.2}, "400 °C": {"r²SCAN": -20.5, "PBEsol": -20.9, "RPBE": -19.0, "spread": 1.9}}, "limiting saddle, in r²SCAN": {"moving atoms": [{"element": "Al", "off the straight line": 0.23, "neighbours": {"Al": "2 at 2.74, 1 at 3.31", "Sc": "1 at 2.77, 1 at 2.81"}, "Bader charge": -0.61}, {"element": "Sc", "off the straight line": 0.14, "neighbours": {"Al": "1 at 2.77, 2 at 3.00", "Sc": "1 at 2.90, 2 at 3.46"}, "Bader charge": 1.12}], "structure": {"elements, in order": "Al18Sc9Al18Sc19", "positions": [[0.0, 0.0, 6.5], [0.0, 0.0, 9.8703], [0.0, 3.3704, 6.5], [0.0, 3.3704, 9.8703], [0.0, 6.7407, 6.5], [0.0, 6.7407, 9.8703], [3.3704, 0.0, 6.5], [3.3704, 0.0, 9.8703], [3.3704, 3.3704, 6.5], [3.3704, 3.3704, 9.8703], [3.3704, 6.7407, 6.5], [3.3704, 6.7407, 9.8703], [6.7407, 0.0, 6.5], [6.7407, 0.0, 9.8703], [6.7407, 3.3704, 6.5], [6.7407, 3.3704, 9.8703], [6.7407, 6.7407, 6.5], [6.7407, 6.7407, 9.8703], [1.6852, 1.6852, 8.1852], [1.6852, 5.0555, 8.1852], [1.6852, 8.4259, 8.1852], [5.0555, 1.6852, 8.1852], [5.0555, 5.0555, 8.1852], [5.0555, 8.4259, 8.1852], [8.4259, 1.6852, 8.1852], [8.4259, 5.0555, 8.1852], [8.4259, 8.4259, 8.1852], [-0.0596, 0.0599, 13.2688], [0.0077, 3.2939, 13.342], [0.0881, 3.4861, 16.608], [-0.058, 6.7658, 13.2946], [0.1571, 6.6211, 16.6113], [3.3453, 0.0585, 13.2947], [3.4901, -0.1571, 16.6114], [3.3266, 3.2601, 13.3547], [3.3209, 3.3745, 16.5196], [3.3601, 6.7505, 13.2469], [3.3231, 6.7876, 16.5143], [6.8168, -0.0077, 13.3422], [6.6249, -0.0888, 16.6077], [6.7557, 3.3553, 13.3509], [6.6948, 3.4168, 16.5787], [6.8509, 6.7844, 13.3547], [6.7369, 6.7902, 16.5192], [1.1053, -1.1053, 17.5785], [1.6761, 1.691, 11.5819], [1.5395, 1.4915, 15.2741], [1.673, 5.0388, 11.6013], [1.7211, 5.0183, 14.8926], [1.6744, 8.4368, 11.587], [1.681, 8.4301, 14.886], [5.0772, 1.6803, 11.6042], [5.0057, 1.6615, 15.0335], [5.0643, 5.0468, 11.6336], [5.0421, 5.069, 15.0054], [5.0721, 8.438, 11.6014], [5.0924, 8.3896, 14.8924], [8.4073, 1.7037, 11.5727], [8.3869, 1.7241, 15.0712], [8.4308, 5.0339, 11.6042], [8.4498, 5.1055, 15.033], [8.42, 8.435, 11.582], [8.6198, 8.5716, 15.2736], [-0.8496, 0.8493, 17.6989]]}}}}, "for reference, copper's adatom on (111), calculated alike": {"migration barrier, eV": {"r²SCAN": 0.05, "PBEsol": 0.05, "RPBE": 0.05}, "activation energy, with its formation, eV": {"r²SCAN": 0.94, "PBEsol": 0.99, "RPBE": 0.75}}, "doubts": ["Some of these results are doubtful; see the notes after them."], "notes_on_the_results": {"doubts": ["The search found other magnetic states, lower by up to 0.06 eV in r²SCAN and 0.04 eV in RPBE. Their energies are used, but their structures weren't relaxed again. r²SCAN tends to overstate metals' magnetism."]}, "run_times": ["r²SCAN relaxation of the crystal, and its stresses in each functional, in the DFT code (2 atoms): 22 s on 16 vCPUs (AMD EPYC).", "r²SCAN relaxation of the clean face in the DFT code (7 atoms): 19 s on 16 vCPUs (Intel Xeon).", "r²SCAN relaxation (63 atoms): 11 s on one H100.", "r²SCAN single point, with a search for lower electronic states, in the DFT code, 5 runs (63 to 64 atoms): 16 to 38 s each on one H100.", "PBEsol single point, with a search for lower electronic states, in the DFT code, 5 runs (63 to 64 atoms): 12 to 19 s each on one H100.", "RPBE single point, with a search for lower electronic states, in the DFT code, 5 runs (63 to 64 atoms): 13 to 22 s each on one H100.", "r²SCAN vibrations in the DFT code (63 atoms): 15 s on one H100.", "search for forms and paths on a learned potential, 2 runs (64 atoms): 366 to 370 s each on 16 vCPUs (AMD EPYC, Intel Xeon).", "r²SCAN single points on proposed structures in the DFT code, 3 runs (64 atoms): 12 to 17 s each on one H100.", "r²SCAN relaxation, 3 runs (64 atoms): 72 to 104 s each on 16 vCPUs (Intel Xeon, Intel Xeon Platinum 8488C).", "r²SCAN climbing-image elastic band in the DFT code, 2 runs (64 atoms): 420 to 589 s each on 16 vCPUs (AMD EPYC, Intel Xeon).", "r²SCAN vibrations, for some of the atoms, in the DFT code, 6 runs (64 atoms): 50 to 66 s each on one H100.", "r²SCAN single points on proposed structures in the DFT code (64 atoms): 50 s on 16 vCPUs (Intel Xeon)."]}